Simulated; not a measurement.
{"formula": "Ta6CoRu5", "space_group": "C2/m", "property": "relaxed structure and formation energy", "method": {"name": "r²SCAN", "program": "dft", "known_error": "On magnetic metals in our tests, it missed measured formation enthalpies by 0.08 eV per atom and volumes by 2% on average. Its competing phases and elements may have used any of our builds. Put on one zero, their energies agreed within 0.13 meV per atom in nine of ten, but about one magnetic run in fifty ended in another state."}, "notes": ["A learned potential took the relaxation's first steps, and DFT finished it. No distortion of lower symmetry was looked for, except any that an order of spins or orbitals brings, so the crystal may be unstable against one.", "The values with spin–orbit coupling rest on a further run, with no atom moved and the spins started along c. All the others leave it out.", "The hull is built from a list of measured and predicted phases of these elements, in the same method. Most of those were relaxed by a learned potential and then loosely by DFT, which in a few left the potential's cell as it was.", "In our tests the cohesive energies of 22 transition metals missed by 0.4 eV per atom on average, and a compound carries its elements' errors in proportion.", "The states at the Fermi level are averaged over about 0.1 eV.", "A label such as Ta1 counts that element's sites, in the structure's order.", "The formation energy is relative to bcc Ta, ferromagnetic fcc Co (lower in r²SCAN than its usual form) and hcp Ru.", "Our list of phases has no other structure of this formula, so none was compared.", "r²SCAN puts the magnetic metals Cr, Fe and Co too low in energy beside many of their compounds, so one that has been made can seem unstable, most of all where that element is among its competing phases. In our tests, the formation energies of CoSb, Co₂P, Zr₂Co, HfCo₂, FeGe, FeSi and Cr₃Si lay about 0.1 to 0.2 eV per atom above measured ones, but those of Pt's alloys with Cr or Fe (CrPt₃, FePt, FePt₃ and Fe₃Pt) lay about as far below.", "r²SCAN can give a metal moments that are too large, or that the real one lacks, and can choose the wrong order."], "values": {"formation_energy_eV_per_atom": -0.357, "energy_above_hull_meV_per_atom": 34, "cohesive_energy_eV_per_atom": 7.35, "band_gap_eV": 0.0, "states_at_fermi_level_per_eV_per_atom": 0.54, "unenhanced_sommerfeld_coefficient_mJ_per_K2_per_mol_of_atoms": 1.27, "density_g_per_cm3": 14.67, "volume_Å3_per_atom": 15.56, "magnetic_order": "antiferromagnetic", "kind_of_order_is_decided_in_this_method": true, "net_moment_μB_per_formula_unit": 0.0, "formation_energy_with_spin_orbit_eV_per_atom": -0.365, "band_gap_with_spin_orbit_eV": 0.0, "states_at_fermi_level_with_spin_orbit_per_eV_per_atom": 0.55, "dimensions_of_bonding": 3, "is_polar": false, "nearest_neighbours_Å": {"Ta–Ru": 2.63, "Ta–Co": 2.65}, "neighbours": {"Ta1": "7 Ru at 2.63 to 2.70 Å, 1 Co at 2.65 Å and 6 Ta at 3.12 to 3.45 Å", "Ta2": "7 Ru at 2.75 to 2.90 Å, 1 Co at 2.81 Å and 6 Ta (4 at 2.82 to 2.94 and 2 at 3.42 to 3.45 Å)", "Ta3": "6 Ru at 2.65 to 2.81 Å, 2 Co at 2.76 Å and 6 Ta at 2.94 to 3.49 Å", "Co": "8 Ta (2 at 2.65, 4 at 2.76 and 2 at 2.81 Å) and 4 Ru at 3.00 Å", "Ru1": "8 Ta (2 at 2.63, 4 at 2.77 and 2 at 2.84 Å) and 4 Ru at 3.02 Å", "Ru2": "8 Ta at 2.64 to 2.90 Å and 5 Ru (3 at 3.02 and 2 at 3.04 Å)", "Ru3": "8 Ta at 2.63 to 2.89 Å, 2 Co at 3.00 Å and 3 Ru (1 at 3.02 and 2 at 3.04 Å)"}, "lowest_mixture_of_other_formulas": [{"formula": "TaRu", "space_group": "P2/m", "share_of_atoms": 0.833, "formation_energy_eV_per_atom": -0.429, "structure_is_from": "our own calculations"}, {"formula": "TaCo", "space_group": "Pm-3m", "share_of_atoms": 0.167, "formation_energy_eV_per_atom": -0.207, "structure_is_from": "the Materials Project"}], "energy_above_that_mixture_meV_per_atom": 34}, "structure": {"cell": {"a": 14.318, "b": 4.313, "c": 6.858, "beta": 118.16}, "sites": [["Ta", "4i", 0.159, 0, 0.4091], ["Ta", "4i", 0.1779, 0, 0.9296], ["Ta", "4i", 0.4801, 0, 0.2285], ["Co", "2a", 0, 0, 0], ["Ru", "2c", 0, 0, 0.5], ["Ru", "4i", 0.3336, 0, 0.3627], ["Ru", "4i", 0.3362, 0, 0.8056]], "relaxed_in": "r²SCAN", "before_relaxation": {"source": "a calculated one from the Alexandria database", "space_group": "C2/m", "cell": {"a": 14.365, "b": 4.319, "c": 6.987, "beta": 119.08}, "sites": [["Ta", "4i", 0.157, 0, 0.4054], ["Ta", "4i", 0.178, 0, 0.9301], ["Ta", "4i", 0.4783, 0, 0.227], ["Co", "2a", 0, 0, 0], ["Ru", "2c", 0, 0, 0.5], ["Ru", "4i", 0.333, 0, 0.363], ["Ru", "4i", 0.3373, 0, 0.8064]]}}, "run_times": {"relaxation_and_ground_state": ["The learned potential PET-OMat, first guess at the structure, which DFT may not use (12 atoms): 10 s on 4 vCPUs (AMD EPYC).", "r²SCAN single point, 2 runs (12 atoms): 18 s (48 k-points, spin-polarised) and 19 s (240 k-points, light settings) on 4 vCPUs (AMD EPYC).", "r²SCAN single point, 11 runs (spin-polarised): from 14 s (12 atoms, 240 k-points, light settings) to 80 s (24 atoms, 225 k-points) on 16 vCPUs, summing to 6.0 min.", "r²SCAN relaxation, 3 runs (spin-polarised): from 38 s (12 atoms, 225 k-points, 7 steps) to 67 s (12 atoms, 480 k-points, 7 steps) on 16 vCPUs (AMD EPYC), summing to 2.9 min.", "r²SCAN single point with band energies (24 atoms, 225 k-points, bands at 205 k-points, spin-polarised): 2.7 min on 16 vCPUs (AMD EPYC).", "r²SCAN single point with density of states (24 atoms, 54 k-points, 432-point k-mesh for the density of states, spin-polarised): 62 s on 16 vCPUs (AMD EPYC).", "r²SCAN+SOC single point with density of states (24 atoms, 54 k-points, 432-point k-mesh for the density of states): 3.0 min on 16 vCPUs (AMD EPYC).", "Together these used 4.2 vCPU-hours."]}}